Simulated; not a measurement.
{"formula": "Ba2CrNbO6", "space_group": "P6_3/mmc", "property": "infrared spectrum", "method": {"name": "r²SCAN+U (U = 1 eV on Cr), from the harmonic vibrations at Γ and the Born charges, with those charges from Berry phases, and with the electronic permittivity in HSE06", "program": "dft", "known_error": "In our tests of r²SCAN on 200 measured infrared and Raman lines of 41 crystals, half of the frequencies were within 1.6% and nine in ten within 7%, soft ones worst, but no intensity was compared with a measurement; none of those tests was on a magnet."}, "notes": ["Only a few kinds of bond are examined in naming a mode's motion, so it may also stretch others.", "The magnetic order has less symmetry than the atoms, and the modes are averaged over its domains, so any splitting that it causes is left out.", "The lines are at their harmonic, transverse frequencies. Stability away from Γ wasn't calculated. Intensities are areas, averaged over directions and for a mole of the formula as it's written. A relative one has the largest as 100, and is null where symmetry forbids the line. Brackets give the direction of the field that is absorbed. Only the main shares of the kinetic energy are given.", "The remaining notes are on the crystal's structure and ground state.", "In our tests on oxides, the gap in r²SCAN with a U missed measured ones by 0.5 eV on average, and was about as often too wide as too narrow.", "r²SCAN+U can choose the wrong magnetic order, or give one to a crystal that really has none."], "caution": "Some of these results are doubtful; see the notes after them.", "values": {"infrared_active_lines": 21, "strongest_line_cm-1": 223, "its_intensity_km_per_mol": 3250, "total_intensity_km_per_mol": 13226, "highest_polar_longitudinal_frequency_cm-1": 804, "lines": [{"frequency_cm-1": 55, "symmetry": "E2u", "relative_intensity": null, "raman_active": false, "kinetic_energy": "Ba 54%, Nb 25%, O 16%"}, {"frequency_cm-1": 64, "symmetry": "E2g", "relative_intensity": null, "raman_active": true, "kinetic_energy": "Ba 80%"}, {"frequency_cm-1": 88, "symmetry": "B1g", "relative_intensity": null, "raman_active": false, "kinetic_energy": "Ba 97%"}, {"frequency_cm-1": 92, "symmetry": "E1u (⊥ c)", "relative_intensity": 0, "raman_active": false, "kinetic_energy": "Ba 82%"}, {"frequency_cm-1": 93, "symmetry": "A2u (∥ c)", "relative_intensity": 5, "raman_active": false, "kinetic_energy": "Ba 85%"}, {"frequency_cm-1": 98, "symmetry": "B2u", "relative_intensity": null, "raman_active": false, "kinetic_energy": "Ba 91%"}, {"frequency_cm-1": 99, "symmetry": "E1g", "relative_intensity": null, "raman_active": true, "kinetic_energy": "Ba 88%"}, {"frequency_cm-1": 105, "symmetry": "A2u (∥ c)", "relative_intensity": 1, "raman_active": false, "kinetic_energy": "Ba 91%"}, {"frequency_cm-1": 106, "symmetry": "E2u", "relative_intensity": null, "raman_active": false, "kinetic_energy": "Ba 61%, O 35%"}, {"frequency_cm-1": 109, "symmetry": "A1g", "relative_intensity": null, "raman_active": true, "kinetic_energy": "Ba 99%"}, {"frequency_cm-1": 114, "symmetry": "B2u", "relative_intensity": null, "raman_active": false, "kinetic_energy": "Ba 99%"}, {"frequency_cm-1": 115, "symmetry": "B1g", "relative_intensity": null, "raman_active": false, "kinetic_energy": "Ba 89%"}, {"frequency_cm-1": 115, "symmetry": "E2g", "relative_intensity": null, "raman_active": true, "kinetic_energy": "Ba 96%"}, {"frequency_cm-1": 116, "symmetry": "E1u (⊥ c)", "relative_intensity": 8, "raman_active": false, "kinetic_energy": "Ba 69%, O 31%"}, {"frequency_cm-1": 130, "symmetry": "E1u (⊥ c)", "relative_intensity": 19, "raman_active": false, "kinetic_energy": "O 51%, Ba 48%"}, {"frequency_cm-1": 131, "symmetry": "E2u", "relative_intensity": null, "raman_active": false, "kinetic_energy": "O 62%, Ba 37%"}, {"frequency_cm-1": 143, "symmetry": "A2u (∥ c)", "relative_intensity": 6, "raman_active": false, "kinetic_energy": "Ba 63%, O 17%"}, {"frequency_cm-1": 144, "symmetry": "B1u", "relative_intensity": null, "raman_active": false, "kinetic_energy": "O 100%"}, {"frequency_cm-1": 148, "symmetry": "E2u", "relative_intensity": null, "raman_active": false, "kinetic_energy": "Ba 43%, O 37%"}, {"frequency_cm-1": 151, "symmetry": "B2u", "relative_intensity": null, "raman_active": false, "kinetic_energy": "Nb 67%, O 23%"}, {"frequency_cm-1": 153, "symmetry": "E1u (⊥ c)", "relative_intensity": 11, "raman_active": false, "kinetic_energy": "Ba 40%, O 37%"}, {"frequency_cm-1": 172, "symmetry": "E2g", "relative_intensity": null, "raman_active": true, "kinetic_energy": "O 38%, Cr 27%, Ba 22%"}, {"frequency_cm-1": 172, "symmetry": "E1g", "relative_intensity": null, "raman_active": true, "kinetic_energy": "O 50%, Nb 21%, Cr 17%"}, {"frequency_cm-1": 174, "symmetry": "A1u", "relative_intensity": null, "raman_active": false, "kinetic_energy": "O 100%"}, {"frequency_cm-1": 176, "symmetry": "A2g", "relative_intensity": null, "raman_active": false, "kinetic_energy": "O 100%"}, {"frequency_cm-1": 182, "symmetry": "B1g", "relative_intensity": null, "raman_active": false, "kinetic_energy": "Cr 58%, O 21%"}, {"frequency_cm-1": 217, "symmetry": "E2u", "relative_intensity": null, "raman_active": false, "kinetic_energy": "Nb 50%, O 46%", "motion": "stretches Nb–O"}, {"frequency_cm-1": 217, "symmetry": "E1u (⊥ c)", "relative_intensity": 0, "raman_active": false, "kinetic_energy": "O 62%, Cr 23%"}, {"frequency_cm-1": 223, "symmetry": "E1u (⊥ c)", "relative_intensity": 100, "raman_active": false, "kinetic_energy": "O 52%, Nb 44%", "motion": "stretches Nb–O"}, {"frequency_cm-1": 225, "symmetry": "B1u", "relative_intensity": null, "raman_active": false, "kinetic_energy": "O 100%"}, {"frequency_cm-1": 227, "symmetry": "E2g", "relative_intensity": null, "raman_active": true, "kinetic_energy": "O 74%"}, {"frequency_cm-1": 235, "symmetry": "B2g", "relative_intensity": null, "raman_active": false, "kinetic_energy": "O 100%"}, {"frequency_cm-1": 239, "symmetry": "A2u (∥ c)", "relative_intensity": 1, "raman_active": false, "kinetic_energy": "Cr 44%, Nb 30%, O 21%"}, {"frequency_cm-1": 259, "symmetry": "A1g", "relative_intensity": null, "raman_active": true, "kinetic_energy": "Nb 70%, O 21%"}, {"frequency_cm-1": 267, "symmetry": "A2g", "relative_intensity": null, "raman_active": false, "kinetic_energy": "O 100%"}, {"frequency_cm-1": 278, "symmetry": "A1u", "relative_intensity": null, "raman_active": false, "kinetic_energy": "O 100%"}, {"frequency_cm-1": 288, "symmetry": "B1u", "relative_intensity": null, "raman_active": false, "kinetic_energy": "O 100%"}, {"frequency_cm-1": 288, "symmetry": "E1u (⊥ c)", "relative_intensity": 20, "raman_active": false, "kinetic_energy": "O 94%"}, {"frequency_cm-1": 288, "symmetry": "E2u", "relative_intensity": null, "raman_active": false, "kinetic_energy": "O 88%"}, {"frequency_cm-1": 297, "symmetry": "B1g", "relative_intensity": null, "raman_active": false, "kinetic_energy": "Nb 70%, Cr 15%"}, {"frequency_cm-1": 305, "symmetry": "E2u", "relative_intensity": null, "raman_active": false, "kinetic_energy": "Cr 67%, O 29%"}, {"frequency_cm-1": 310, "symmetry": "E1g", "relative_intensity": null, "raman_active": true, "kinetic_energy": "Cr 70%, O 17%"}, {"frequency_cm-1": 320, "symmetry": "E1g", "relative_intensity": null, "raman_active": true, "kinetic_energy": "O 54%, Nb 45%"}, {"frequency_cm-1": 322, "symmetry": "E2g", "relative_intensity": null, "raman_active": true, "kinetic_energy": "Nb 51%, O 45%"}, {"frequency_cm-1": 327, "symmetry": "A2u (∥ c)", "relative_intensity": 78, "raman_active": false, "kinetic_energy": "O 58%, Nb 23%, Cr 16%"}, {"frequency_cm-1": 371, "symmetry": "B2u", "relative_intensity": null, "raman_active": false, "kinetic_energy": "Cr 67%, O 29%"}, {"frequency_cm-1": 376, "symmetry": "E1g", "relative_intensity": null, "raman_active": true, "kinetic_energy": "O 87%"}, {"frequency_cm-1": 376, "symmetry": "E2g", "relative_intensity": null, "raman_active": true, "kinetic_energy": "O 85%"}, {"frequency_cm-1": 380, "symmetry": "A1g", "relative_intensity": null, "raman_active": true, "kinetic_energy": "Cr 70%, Nb 18%"}, {"frequency_cm-1": 394, "symmetry": "E1u (⊥ c)", "relative_intensity": 15, "raman_active": false, "kinetic_energy": "O 72%, Cr 27%"}, {"frequency_cm-1": 396, "symmetry": "E2g", "relative_intensity": null, "raman_active": true, "kinetic_energy": "O 76%, Cr 23%"}, {"frequency_cm-1": 408, "symmetry": "B2u", "relative_intensity": null, "raman_active": false, "kinetic_energy": "O 83%"}, {"frequency_cm-1": 413, "symmetry": "E2u", "relative_intensity": null, "raman_active": false, "kinetic_energy": "O 98%"}, {"frequency_cm-1": 413, "symmetry": "A2u (∥ c)", "relative_intensity": 1, "raman_active": false, "kinetic_energy": "O 98%"}, {"frequency_cm-1": 413, "symmetry": "E1u (⊥ c)", "relative_intensity": 0, "raman_active": false, "kinetic_energy": "O 100%"}, {"frequency_cm-1": 427, "symmetry": "E2u", "relative_intensity": null, "raman_active": false, "kinetic_energy": "O 93%", "motion": "stretches Cr–O"}, {"frequency_cm-1": 428, "symmetry": "E1g", "relative_intensity": null, "raman_active": true, "kinetic_energy": "O 93%", "motion": "stretches Cr–O"}, {"frequency_cm-1": 440, "symmetry": "B1g", "relative_intensity": null, "raman_active": false, "kinetic_energy": "O 89%"}, {"frequency_cm-1": 443, "symmetry": "B2u", "relative_intensity": null, "raman_active": false, "kinetic_energy": "O 82%, Cr 16%"}, {"frequency_cm-1": 457, "symmetry": "A1g", "relative_intensity": null, "raman_active": true, "kinetic_energy": "O 81%"}, {"frequency_cm-1": 477, "symmetry": "A2u (∥ c)", "relative_intensity": 38, "raman_active": false, "kinetic_energy": "O 92%", "motion": "stretches Cr–O and Nb–O"}, {"frequency_cm-1": 495, "symmetry": "E1u (⊥ c)", "relative_intensity": 49, "raman_active": false, "kinetic_energy": "O 98%", "motion": "stretches Nb–O"}, {"frequency_cm-1": 498, "symmetry": "E2u", "relative_intensity": null, "raman_active": false, "kinetic_energy": "O 99%", "motion": "stretches Nb–O"}, {"frequency_cm-1": 521, "symmetry": "E2g", "relative_intensity": null, "raman_active": true, "kinetic_energy": "O 81%, Cr 18%", "motion": "stretches Cr–O"}, {"frequency_cm-1": 526, "symmetry": "E1u (⊥ c)", "relative_intensity": 27, "raman_active": false, "kinetic_energy": "O 83%, Cr 17%", "motion": "stretches Cr–O"}, {"frequency_cm-1": 573, "symmetry": "E1g", "relative_intensity": null, "raman_active": true, "kinetic_energy": "O 95%", "motion": "stretches Nb–O and Cr–O"}, {"frequency_cm-1": 573, "symmetry": "E2u", "relative_intensity": null, "raman_active": false, "kinetic_energy": "O 96%", "motion": "stretches Nb–O and Cr–O"}, {"frequency_cm-1": 582, "symmetry": "E1u (⊥ c)", "relative_intensity": 19, "raman_active": false, "kinetic_energy": "O 94%", "motion": "stretches Nb–O and Cr–O"}, {"frequency_cm-1": 582, "symmetry": "E2g", "relative_intensity": null, "raman_active": true, "kinetic_energy": "O 93%", "motion": "stretches Nb–O and Cr–O"}, {"frequency_cm-1": 609, "symmetry": "B1g", "relative_intensity": null, "raman_active": false, "kinetic_energy": "O 77%, Cr 22%", "motion": "stretches Cr–O"}, {"frequency_cm-1": 621, "symmetry": "B2u", "relative_intensity": null, "raman_active": false, "kinetic_energy": "O 91%", "motion": "stretches Cr–O"}, {"frequency_cm-1": 622, "symmetry": "A1g", "relative_intensity": null, "raman_active": true, "kinetic_energy": "O 91%", "motion": "stretches Cr–O"}, {"frequency_cm-1": 647, "symmetry": "A2u (∥ c)", "relative_intensity": 8, "raman_active": false, "kinetic_energy": "O 86%", "motion": "stretches Nb–O and Cr–O"}, {"frequency_cm-1": 715, "symmetry": "B2u", "relative_intensity": null, "raman_active": false, "kinetic_energy": "O 87%", "motion": "stretches Nb–O"}, {"frequency_cm-1": 756, "symmetry": "B1g", "relative_intensity": null, "raman_active": false, "kinetic_energy": "O 94%", "motion": "stretches Nb–O and Cr–O"}, {"frequency_cm-1": 758, "symmetry": "A1g", "relative_intensity": null, "raman_active": true, "kinetic_energy": "O 94%", "motion": "stretches Nb–O and Cr–O"}, {"frequency_cm-1": 804, "symmetry": "A2u (∥ c)", "relative_intensity": 0, "raman_active": false, "kinetic_energy": "O 100%", "motion": "stretches Nb–O"}, {"frequency_cm-1": 805, "symmetry": "B2u", "relative_intensity": null, "raman_active": false, "kinetic_energy": "O 100%", "motion": "stretches Nb–O"}]}, "structure": {"cell": {"a": 5.749, "c": 18.842}, "sites": [["Ba", "2a", 0, 0, 0], ["Ba", "2c", "1/3", "2/3", 0.25], ["Ba", "4f", "1/3", "2/3", 0.6409], ["Cr", "4e", 0, 0, 0.183], ["Nb", "4f", "1/3", "2/3", 0.0644], ["O", "6g", 0.5, 0, 0], ["O", "6h", 0.8496, 0.6992, 0.25], ["O", "12k", 0.1696, 0.3392, 0.1212]], "relaxed_in": "r²SCAN+U (U = 1 eV on Cr)", "starting_structure": "a calculated one from the Materials Project"}, "ground_state": {"method": "r²SCAN+U", "program": "dft", "energy_above_hull_meV_per_atom": 0, "magnetic_order": "antiferromagnetic"}, "notes_on_the_results": {"notes": ["The field's k-mesh was a little too coarse. So HSE06's response is corrected by half of the change that PBEsol+U shows from that mesh to a converged one, since HSE06's electronic permittivity changed by about that share in our tests. Uncorrected, the mean electronic permittivity is 4.79. In our tests HSE06's electronic permittivity was 5% below the measured one in MnO, and 7 to 25% below PBEsol+U's in four oxides.", "By symmetry, the optical modes are 6A1g + 7E1g + 9E2g, seen in Raman spectra alone; 9A2u + 12E1u, seen in infrared spectra alone; and 2A1u + 2A2g + 7B1g + 3B1u + B2g + 9B2u + 11E2u, seen in neither.", "The Born charges, as means over directions and each element's atoms, are 2.86 for Ba, 3.14 for Cr, 7.63 for Nb and −2.75 for O. A line's dipole needn't follow from the mean Born charges, since their principal values run from −5.95 to −1.68 for O."]}, "run_times": {"this_property": ["r²SCAN+U finite-difference Γ-point phonons with their ground state (80 atoms, 16 k-points, spin-polarised): 4.7 h on 16 vCPUs (AMD EPYC).", "r²SCAN+U single point with Berry-phase polarisation, 40 runs (80 atoms, 30 k-points, spin-polarised): 7.6 to 28 min each on 32 vCPUs, summing to 9.0 h.", "HSE06 single point (80 atoms, 6 k-points, spin-polarised): 2.4 min on 16 vCPUs (AMD EPYC).", "HSE06 DFPT permittivity and Born charges with their ground state (80 atoms, 6 k-points, spin-polarised): 11 h on 32 vCPUs (AMD EPYC).", "PBEsol+U single point, 2 runs (80 atoms, spin-polarised): 22 s (8 k-points) and 66 s (48 k-points) on 16 vCPUs (AMD EPYC).", "PBEsol+U single point with band energies, 2 runs (80 atoms, 48 k-points, spin-polarised): 2.0 min (bands at 27 k-points) and 2.5 min (bands at 40 k-points) on 16 vCPUs (AMD EPYC).", "PBEsol+U DFPT permittivity and Born charges with their ground state (80 atoms, 6 k-points, spin-polarised): 27 min on 16 vCPUs (AMD EPYC).", "PBEsol+U DFPT permittivity and Born charges with their ground state (80 atoms, 16 k-points, 64-point k-mesh for the field's response in a reduced basis, spin-polarised): 37 min on 32 vCPUs (AMD EPYC).", "Together these used 730 vCPU-hours."]}}